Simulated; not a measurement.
{"material": "monolayer GaTe on Rh(111)", "family": "contacts to monolayer semiconductors", "design": {"channel": "GaTe", "contact": "Rh", "face": null}, "system": "monolayer GaTe on Rh(111)", "channel": "GaTe", "contact": "Rh", "contact_structure": "fcc", "contact_face": "(111)", "method": "One unstrained sheet on a slab of the contact, relaxed in r²SCAN+rVV10 by our DFT code, with 0.1 eV of Gaussian smearing, from a structure that the learned potential PET-MAD had chosen and relaxed. The free sheet's HSE06 band edges, with spin–orbit shifts from r²SCAN in VASP, are placed by the electrostatic potential at the sheet's innermost atoms. The values are the cells' weighted mean.", "check_against_measurements": {"summary": "Against published spectra of 18 monolayers on clean conductors (such as those of Bruix et al.), hole barriers were 0.20 eV off (root mean square, and 0.64 at worst), and the change from one channel to another 0.13 eV off, while three monolayer transistors' electron barriers (Xing et al. and Liu et al.) were 0.16 to 0.63 eV under the calculated ones. The change from one contact to another is much less sure: in those spectra it was 0.23 eV off, no better than predicting no change (0.20), and in devices, mostly of thicker flakes that were calculated as one sheet, it was 0.34 eV off against 0.42, a gain that rests on one laboratory's series, with only 5 of 14 large calculated changes measured at half their size or more. One more measured contact gave no result, as its relaxation didn't settle. A later comparison, with one spectrum each of MoSSe, WSSe, PtTe₂, phosphorene, arsenene and PbI₂ (such as that of Sakano et al.), was worse: their hole barriers were 0.38 eV off (0.73 for phosphorene), and a change of channel 0.41 eV, against 0.73 for predicting none. Beyond those, only the dichalcogenides of Mo and W, PtSe₂, InSe and GaSe were compared. The other properties, the metallic compounds and most of the other contacts weren't.", "properties": {"electron barrier": {"bar": "missed, with an error of 0.23 eV in a change of contact in spectra, against 0.20 for predicting no change, though it met the bar in devices and, over all the spectra, for a change of channel", "least_change_taken_as_resolved": "0.45 eV"}, "hole barrier": {"bar": "missed, with an error of 0.23 eV in a change of contact in spectra, against 0.20 for predicting no change, though it met the bar in devices and, over all the spectra, for a change of channel", "least_change_taken_as_resolved": "0.45 eV"}}, "failed": {"a barrier's change between two contacts, against spectra": "an error in a change of 0.23 eV, against a bar of 0.40 and 0.20 for predicting no change, though it beat that against devices"}}, "limits": "This is an ideal, clean and static contact to an undoped sheet, unlike a metal that is evaporated straight onto one. The free sheet's edges are moved rigidly, which leaves out the contact's screening of the gap and the mixing of their states. Barriers read from transistors can be far lower. Only pure Fe, Co and Ni have spin, and no charge density wave is looked for, though a contact's free top layer can relax into one. The sheet can shift one thin slab's work function by up to about 0.3 eV.", "caution": "Some of these results are doubtful; see the notes after them.", "definitions": "The electron barrier is the sheet's conduction edge less the Fermi level, and the hole barrier the Fermi level less its valence edge. The spacing is between the two facing planes of atoms. The work of separation parts the two without letting either relax.", "free_sheet": {"structure": "GaSe type", "lattice_A": [4.064, 4.064], "ionisation_energy_eV": 5.626, "electron_affinity_eV": 3.504}, "values": {"electron_barrier_eV": 0.881, "hole_barrier_eV": 1.242, "work_function_of_slab_underside_eV": 5.266, "vacuum_level_change_on_adding_sheet_eV": -0.871, "rigid_work_of_separation_J_per_m2": 1.465, "spacing_between_outer_planes_A": 2.357}, "cells": [{"contact_thickness": "4 planes", "contact_strains": [-0.0066, -0.0066], "area_A2": 42.91, "weight": 0.5, "values": {"electron_barrier_eV": 0.872, "hole_barrier_eV": 1.25, "work_function_of_slab_underside_eV": 5.247, "vacuum_level_change_on_adding_sheet_eV": -0.86, "rigid_work_of_separation_J_per_m2": 1.472, "spacing_between_outer_planes_A": 2.351}, "largest_force_eV_per_A": 0.02, "structure_from_learned_potential": {"cell_A": [[-0.0, 7.039, 0.0], [-6.096, -3.519, 0.0], [0.0, 0.0, 28.061]], "symbols": ["Ga", "Ga", "Te", "Te", "Ga", "Ga", "Te", "Te", "Ga", "Ga", "Te", "Te", "Rh", "Rh", "Rh", "Rh", "Rh", "Rh", "Rh", "Rh", "Rh", "Rh", "Rh", "Rh", "Rh", "Rh", "Rh", "Rh", "Rh", "Rh", "Rh", "Rh", "Rh", "Rh", "Rh", "Rh", "Rh", "Rh", "Rh", "Rh"], "positions_A": [[-4.075, 6.154, 19.682], [-4.051, 6.183, 17.227], [-4.016, 8.479, 21.005], [-3.973, 8.507, 15.87], [0.081, 6.191, 19.729], [0.136, 6.189, 17.278], [0.052, 8.505, 21.06], [0.078, 8.486, 15.85], [-1.972, 9.616, 19.72], [-1.93, 9.588, 17.271], [-1.999, 12.015, 20.903], [-1.939, 12.007, 16.105], [-0.001, -0.004, 13.515], [-0.873, 2.517, 13.524], [-2.612, 0.497, 13.521], [-4.347, -1.51, 13.508], [-1.747, 5.023, 13.542], [-3.485, 3.019, 13.518], [-5.232, 0.999, 13.512], [-4.935, 2.514, 11.336], [-5.806, -2.011, 11.336], [-1.451, -0.503, 11.336], [-3.193, 4.525, 11.336], [-0.581, 4.022, 11.336], [-2.322, 2.011, 11.336], [-4.064, 0.0, 11.336], [-3.774, 1.508, 9.164], [-4.644, 4.022, 9.164], [-0.29, 5.53, 9.164], [-2.032, 3.519, 9.164], [-5.515, -0.503, 9.164], [-1.161, 1.006, 9.164], [-2.903, -1.006, 9.164], [-2.612, 0.503, 7.0], [-3.483, 3.017, 7.0], [-5.225, 1.006, 7.0], [-0.871, 2.514, 7.0], [-4.354, -1.508, 7.0], [-6.096, 3.519, 7.0], [-1.742, 5.028, 7.0]]}, "structure_after_dft": {"cell_A": [[-0.0, 7.039, 0.0], [-6.096, -3.519, 0.0], [0.0, 0.0, 28.061]], "symbols": ["Ga", "Ga", "Te", "Te", "Ga", "Ga", "Te", "Te", "Ga", "Ga", "Te", "Te", "Rh", "Rh", "Rh", "Rh", "Rh", "Rh", "Rh", "Rh", "Rh", "Rh", "Rh", "Rh", "Rh", "Rh", "Rh", "Rh", "Rh", "Rh", "Rh", "Rh", "Rh", "Rh", "Rh", "Rh", "Rh", "Rh", "Rh", "Rh"], "positions_A": [[-3.804, 6.196, 19.628], [-3.859, 6.245, 17.168], [-3.763, 8.53, 20.915], [-3.776, 8.541, 15.71], [0.331, 6.212, 19.629], [0.377, 6.236, 17.17], [0.3, 8.53, 20.94], [0.291, 8.536, 15.703], [-1.722, 9.663, 19.628], [-1.744, 9.61, 17.168], [-1.732, 12.05, 20.827], [-1.742, 12.058, 16.061], [-0.01, -0.011, 13.466], [-0.874, 2.524, 13.466], [-2.607, 0.49, 13.465], [-4.343, -1.514, 13.466], [-1.743, 5.025, 13.517], [-3.478, 3.025, 13.469], [-5.237, 1.004, 13.467], [-4.935, 2.514, 11.288], [-5.806, -2.011, 11.288], [-1.451, -0.503, 11.288], [-3.193, 4.525, 11.288], [-0.581, 4.022, 11.288], [-2.322, 2.011, 11.288], [-4.064, 0.0, 11.288], [-3.774, 1.508, 9.121], [-4.644, 4.022, 9.121], [-0.29, 5.53, 9.121], [-2.032, 3.519, 9.121], [-5.515, -0.503, 9.121], [-1.161, 1.006, 9.121], [-2.903, -1.006, 9.121], [-2.612, 0.503, 6.966], [-3.483, 3.017, 6.966], [-5.225, 1.006, 6.966], [-0.871, 2.514, 6.966], [-4.354, -1.508, 6.966], [-6.096, 3.519, 6.966], [-1.742, 5.028, 6.966]]}}, {"contact_thickness": "5 planes", "contact_strains": [-0.0066, -0.0066], "area_A2": 42.91, "weight": 0.5, "values": {"electron_barrier_eV": 0.889, "hole_barrier_eV": 1.233, "work_function_of_slab_underside_eV": 5.286, "vacuum_level_change_on_adding_sheet_eV": -0.881, "rigid_work_of_separation_J_per_m2": 1.459, "spacing_between_outer_planes_A": 2.363}, "largest_force_eV_per_A": 0.022, "structure_from_learned_potential": {"cell_A": [[-0.0, 7.039, 0.0], [-6.096, -3.519, 0.0], [0.0, 0.0, 30.246]], "symbols": ["Ga", "Ga", "Te", "Te", "Ga", "Ga", "Te", "Te", "Ga", "Ga", "Te", "Te", "Rh", "Rh", "Rh", "Rh", "Rh", "Rh", "Rh", "Rh", "Rh", "Rh", "Rh", "Rh", "Rh", "Rh", "Rh", "Rh", "Rh", "Rh", "Rh", "Rh", "Rh", "Rh", "Rh", "Rh", "Rh", "Rh", "Rh", "Rh", "Rh", "Rh", "Rh", "Rh", "Rh", "Rh", "Rh"], "positions_A": [[-5.612, 4.176, 21.909], [-5.638, 4.187, 19.46], [-5.564, 6.501, 23.226], [-5.571, 6.5, 18.07], [-1.46, 4.191, 21.923], [-1.436, 4.2, 19.478], [-1.5, 6.508, 23.246], [-1.504, 6.497, 18.057], [-3.527, 7.629, 21.916], [-3.532, 7.589, 19.468], [-3.535, 10.025, 23.111], [-3.529, 10.018, 18.335], [0.007, -0.001, 15.718], [-0.876, 2.512, 15.729], [-2.612, 0.509, 15.727], [-4.35, -1.513, 15.725], [-1.745, 5.023, 15.725], [-3.483, 3.016, 15.771], [-5.222, 1.011, 15.725], [-4.935, 2.514, 13.554], [-5.806, -2.011, 13.554], [-1.451, -0.503, 13.554], [-3.193, 4.525, 13.554], [-0.581, 4.022, 13.554], [-2.322, 2.011, 13.554], [-4.064, 0.0, 13.554], [-3.774, 1.508, 11.352], [-4.644, 4.022, 11.352], [-0.29, 5.53, 11.352], [-2.032, 3.519, 11.352], [-5.515, -0.503, 11.352], [-1.161, 1.006, 11.352], [-2.903, -1.006, 11.352], [-2.612, 0.503, 9.16], [-3.483, 3.017, 9.16], [-5.225, 1.006, 9.16], [-0.871, 2.514, 9.16], [-4.354, -1.508, 9.16], [-6.096, 3.519, 9.16], [-1.742, 5.028, 9.16], [-1.451, -0.503, 7.0], [-2.322, 2.011, 7.0], [-4.064, 0.0, 7.0], [-5.806, -2.011, 7.0], [-3.193, 4.525, 7.0], [-4.935, 2.514, 7.0], [-0.581, 4.022, 7.0]]}, "structure_after_dft": {"cell_A": [[-0.0, 7.039, 0.0], [-6.096, -3.519, 0.0], [0.0, 0.0, 30.246]], "symbols": ["Ga", "Ga", "Te", "Te", "Ga", "Ga", "Te", "Te", "Ga", "Ga", "Te", "Te", "Rh", "Rh", "Rh", "Rh", "Rh", "Rh", "Rh", "Rh", "Rh", "Rh", "Rh", "Rh", "Rh", "Rh", "Rh", "Rh", "Rh", "Rh", "Rh", "Rh", "Rh", "Rh", "Rh", "Rh", "Rh", "Rh", "Rh", "Rh", "Rh", "Rh", "Rh", "Rh", "Rh", "Rh", "Rh"], "positions_A": [[-5.578, 4.189, 21.894], [-5.609, 4.234, 19.436], [-5.538, 6.52, 23.184], [-5.524, 6.53, 17.982], [-1.442, 4.202, 21.895], [-1.375, 4.229, 19.437], [-1.474, 6.522, 23.203], [-1.461, 6.53, 17.981], [-3.499, 7.653, 21.895], [-3.497, 7.604, 19.437], [-3.506, 10.041, 23.091], [-3.492, 10.049, 18.327], [0.012, -0.007, 15.729], [-0.888, 2.513, 15.722], [-2.616, 0.517, 15.727], [-4.348, -1.522, 15.724], [-1.755, 5.017, 15.728], [-3.486, 3.016, 15.782], [-5.219, 1.018, 15.725], [-4.935, 2.514, 13.556], [-5.806, -2.011, 13.556], [-1.451, -0.503, 13.556], [-3.193, 4.525, 13.556], [-0.581, 4.022, 13.556], [-2.322, 2.011, 13.556], [-4.064, 0.0, 13.556], [-3.774, 1.508, 11.358], [-4.644, 4.022, 11.358], [-0.29, 5.53, 11.358], [-2.032, 3.519, 11.358], [-5.515, -0.503, 11.358], [-1.161, 1.006, 11.358], [-2.903, -1.006, 11.358], [-2.612, 0.503, 9.178], [-3.483, 3.017, 9.178], [-5.225, 1.006, 9.178], [-0.871, 2.514, 9.178], [-4.354, -1.508, 9.178], [-6.096, 3.519, 9.178], [-1.742, 5.028, 9.178], [-1.451, -0.503, 7.021], [-2.322, 2.011, 7.021], [-4.064, 0.0, 7.021], [-5.806, -2.011, 7.021], [-3.193, 4.525, 7.021], [-4.935, 2.514, 7.021], [-0.581, 4.022, 7.021]]}}], "notes_on_the_results": {"notes": ["the sheet is chemically bound, by over 1 J/m², so mixed states may lie in its gap, and the barriers only say where the free sheet's edges would lie"]}, "run_times": ["starting structure from the learned potential PET-MAD, 2 runs (40 to 47 atoms): 45 to 95 s each on 16 vCPUs (AMD EPYC).", "r²SCAN+rVV10 relaxation in our DFT code, 2 runs (40 to 47 atoms): 196 to 319 s each on 16 vCPUs (AMD EPYC, Intel Xeon).", "r²SCAN+rVV10 single point in our DFT code, 2 runs (40 to 47 atoms): 140 to 219 s each on 16 vCPUs (AMD EPYC).", "r²SCAN+rVV10 single points on the whole and its two parts in our DFT code, 2 runs (40 to 47 atoms): 71 to 188 s each on 16 vCPUs (AMD EPYC)."]}